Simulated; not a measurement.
{"title": "H• breaking the last Ge–Ge back bond of (*Ge)GeF₃, on Ge(111), with one H on each top Ge atom", "sort": "a radical's attack on the last back bond", "process": "chemical etching, by neutral molecules or atoms in a vacuum, with no ions, light or solvent", "equation": "(*Ge)GeF₃ + H(g) → *Ge• + GeHF₃(g)", "notation": "A star marks an atom that is bound to the rest of the solid, a dot a dangling bond, and (g) one molecule or atom in the gas.", "surface": "Ge(111), with one H on each top Ge atom. In place of one H, a further Ge atom with F, F and F was bound to the surface.", "molecules": ["H, hydrogen atom"], "series": [{"series": "A radical breaks one of a surface atom's bonds (the surface: Ge(111), with one H on each top Ge atom; the site: 1; the bond: to *Ge (a back bond); the atom's end groups: F₃; the atom's bonds to the solid: 1; the atom that the radical attacks: the reacting one; the added atom: Ge)", "what_changes": "the etchant", "here": "H"}, {"series": "A radical breaks one of a surface atom's bonds (the etchant: H; the surface: Ge(111), with one H on each top Ge atom; the site: 1; the bond: to *Ge (a back bond); the atom's bonds to the solid: 1; the atom that the radical attacks: the reacting one; the added atom: Ge)", "what_changes": "the atom's end groups", "here": "F₃"}], "method": {"slab": "The slab was cut from the bulk crystal, with 3 bilayers and an H-capped back. The lowest bilayer and its H are held. For this record DFT relaxed all but the 27 held atoms of the slab's 75 (Ge₅₅H₁₇F₃), in a periodic cell of 12.00 by 12.00 Å at 120° (1.25 nm²) that is 27.5 Å high.", "dft": "Plane-wave PAW DFT, with a cutoff of 570 eV (around which the plane waves fade out), a 2×2 mesh of k-points shifted from Γ by 0.5 and 0.5 of a step, Gaussian smearing of 0.01 eV and a dipole correction. Each gas is one molecule in a box, at the same cutoff. Structures were converged on r²SCAN+rVV10's own forces, to 0.03 eV/Å unless a doubt says otherwise, by our optimiser, in which a learned potential only chooses the next point. Each energy is then a single point with a search for lower electronic states, magnetic ones included. The values in HSE06-D3(BJ), rev-vdW-DF2 and RPBE are such single points on r²SCAN+rVV10's structures, and not those methods' own minima or saddles. RPBE has no dispersion term, so can put a state that dispersion binds, as it does a large adsorbed molecule, far too high.", "search": "Paths were searched with the potential PET-MAD (PET-MAD-S 1.6, learned from r²SCAN without spin), with D3(BJ) added. From 1 choice of reacting atoms it relaxed 95 poses with the bonds half made, tried to climb from 3 of them to saddles, and drove the bonds from 10 other starts, and found 11 paths, repeats included. The lowest paths, if any, were then tried in DFT. A lower path, or another reaction altogether, may exist. Any barrier between the gas and the path's start wasn't searched for in DFT. Beside those counts, a second search from 21 new starts, with another learned potential, offered DFT no further path. Paths that begin after some other reaction were refused. The lowest product was also sought by a second search, from new starts. DFT's best path from those searches began with the radical already bound. In a further try DFT led the etchant to the bond along 5 open lines, which PET-MAD had helped to choose. On a line, one of the etchant's atoms was held near points 0.2 Å apart while the rest relaxed roughly, and was then let go. Saddles were sought freely from the humps of any line that ended as asked. Of 5 starts, 4 gave the step's new bonds with no other change, and 1 took the etchant to another atom or bond. The path that is given came from that try.", "clusters": "A value “on a cluster” is the slab's in HSE06-D3(BJ), plus the named method's less HSE06-D3(BJ)'s on H10F3Ge5, which is cut from each structure around the reacting atoms, with H on its 9 cut bonds. A gas is its own cluster. Those runs are the DFT code's, all-electron and scalar-relativistic, with the functionals in x2c-TZVPPall with added diffuse functions, and with no counterpoise correction. CCSD(T) is on restricted Hartree–Fock orbitals, with a frozen core and frozen natural orbitals, in x2c-TZVPPall, and MP2 adds the step to x2c-QZVPPall with diffuse functions, without extrapolating. Whatever the cluster leaves out, such as most of a molecule's binding by dispersion, stays the hybrid's. As a test of the cut, the change from r²SCAN+rVV10 to HSE06-D3(BJ) in the reaction energy differs by 0.06 eV between cluster and slab, or 8% of that value.", "zero_point_terms": "They are harmonic, from the vibrations of 9 atoms at and around the reacting bonds, with all the others held.", "warnings": "The optimiser's points go through the program's interface for dynamics, which can warn of a trajectory's energy whenever the search jumps to an unrelated structure. A real change of electronic state at a given structure shows against its single point, and is then listed as a doubt."}, "known_errors": ["For five abstractions of H from silanes and germane by H or Br atoms in the gas, whose measured activation energies are 0.03 to 0.22 eV, r²SCAN+rVV10 and HSE06-D3(BJ) gave no barrier, and CCSD(T) on r²SCAN+rVV10's paths was 67% too low, so all missed our mark. The highest step of one atom's removal didn't predict the measured activation energies of eight whole etches of Si and SiO₂, and missed our mark. Three of those, all by halogens or their atoms, had a stage for which no path to a stable product was found, and the other five were off by 0.8 eV on average (about 80%).", "In a random 44 steps with a whole barrier, a harder search from another seed moved that by a mean 0.04 eV (3%), and lowered no highest saddle by over 0.05 eV, but in two it found only a barrier 0.3 or 0.5 eV (5 or 48%) higher. Of eight with a partial or stray path, it lowered one by 1.05 eV (75% of those barriers' mean). Of 11 with no barrier, it gave a saddle in one. ", "Energies are electronic ones, extrapolated to no smearing, with no zero-point, thermal or entropy terms and no spin–orbit coupling. They hold for this slab and coverage, and the slab's size wasn't varied for this case."], "doubts": ["Semilocal DFT spreads an unpaired electron too widely, which usually lowers a radical's barriers, and can remove them."], "reacting_bonds": {"mechanism_searched": "The radical binds to the reacting Ge atom, and the bond parts. An attack on the bond's other atom is another step.", "site_and_mechanism": "directly", "bonds_to_form": ["Ge72–H76"], "bonds_to_break": ["Ge72–Ge46"]}, "outcome": "No barrier was found along this path. DFT followed it to the reacted state. It starts 0.07 eV below the reactants apart, with the gas's nearest atom 2.7 Å from one of the surface's. The etchant was led in along one line, and was let go 2.0 Å from the atom at which it was aimed. From any point to a later one the energy rose by no more than 0.01 eV. The step's largest rise is from the path's end to the products apart. A free etchant may well be drawn to another atom first.", "values": [{"quantity": "barrier from the path's start to its end", "definition": "No saddle was found, in r²SCAN+rVV10. The other methods didn't test that.", "eV": {"r²SCAN+rVV10": 0.0}}, {"quantity": "largest rise", "definition": "Each method's own largest rise from one state to a later one, between the reactants and the products, among the states that it calculated. In r²SCAN+rVV10 it's from the path's end to the products apart.", "eV": {"r²SCAN+rVV10": 0.29, "CCSD(T) on a cluster": 0.26, "HSE06-D3(BJ)": 0.33, "rev-vdW-DF2": 0.23, "RPBE": 0.0, "ωB97M-V on a cluster": 0.3}, "agreement": "The slab's 3 methods with dispersion span 0.10 eV, or 34% of r²SCAN+rVV10's value.", "zero_point_term_to_add_eV": {"r²SCAN+rVV10": -0.01}}, {"quantity": "reaction energy", "definition": "The energy of the products apart less that of the reactants apart. It's negative where the step releases energy. The surface after was relaxed from this path's end, and may not be in its lowest form.", "eV": {"r²SCAN+rVV10": -0.77, "CCSD(T) on a cluster": -0.74, "HSE06-D3(BJ)": -0.61, "rev-vdW-DF2": -0.9, "RPBE": -1.15, "ωB97M-V on a cluster": -0.73}, "agreement": "The slab's 3 methods with dispersion agree on the sign, and span 0.29 eV, or 38% of r²SCAN+rVV10's value. RPBE, without dispersion, has the same sign as r²SCAN+rVV10.", "zero_point_term_to_add_eV": {"r²SCAN+rVV10": 0.2}}, {"quantity": "reaction energy before anything leaves", "definition": "The energy of the path's end less that of the reactants apart.", "eV": {"r²SCAN+rVV10": -1.05, "CCSD(T) on a cluster": -1.0, "HSE06-D3(BJ)": -0.94, "rev-vdW-DF2": -1.12, "RPBE": -1.02, "ωB97M-V on a cluster": -1.02}, "agreement": "The slab's 3 methods with dispersion agree on the sign, and span 0.18 eV, or 17% of r²SCAN+rVV10's value. RPBE, without dispersion, has the same sign as r²SCAN+rVV10.", "zero_point_term_to_add_eV": {"r²SCAN+rVV10": 0.21}}, {"quantity": "desorption energy of what leaves", "definition": "The energy of the products apart less that of the path's end. It includes the surface's relaxation afterwards, and no barrier to it was searched for.", "eV": {"r²SCAN+rVV10": 0.29, "CCSD(T) on a cluster": 0.26, "HSE06-D3(BJ)": 0.33, "rev-vdW-DF2": 0.23, "RPBE": -0.14, "ωB97M-V on a cluster": 0.3}, "agreement": "The slab's 3 methods with dispersion agree on the sign, and span 0.10 eV, or 34% of r²SCAN+rVV10's value. RPBE, without dispersion, has the opposite sign to r²SCAN+rVV10.", "zero_point_term_to_add_eV": {"r²SCAN+rVV10": -0.01}}], "notes": ["A separate search over sites and conformers found no product of this equation alone that lies more than 0.05 eV below this path's."], "states": {"about": "All of these are r²SCAN+rVV10's, unless a key names another method. An atom's number is its place in the cell, and a bonded neighbour is any atom within about 1.3 times the sum of the covalent radii, which at a saddle can be a mere contact. Energies count from the surface before the step, with any arriving gas far away. Stiff vibrations are the harmonic ones above 1300 cm⁻¹, of the atoms around the reacting bonds alone. Bader's charges are left out where their basins were doubtful, and on a slab with covalent bonds between like atoms, where their signs can mislead. Löwdin's are on another scale, and are too positive by the electrons that their orbitals miss, as their mean shows. Atoms' moments are Hirshfeld's. A slab's gap and edges are those of the whole thin slab at its k-points, surface states and underside included, so they aren't the material's own. Those points omit Γ, so they can overstate even the slab's gap, and serve only to compare states. Where a molecule has no bound empty level, its LUMO is a state of its box. The dipole is the whole cell's, and is positive where its positive end is on top.", "in_order": [{"state": "the surface before the step", "is": "a minimum", "lengths_Å": {"Ge72–Ge46": 2.41}, "bonded_neighbours_Å": {"Ge46": "Ge72 2.41, Ge40 2.44, Ge39 2.44, Ge37 2.44", "Ge72": "F75 1.73, F74 1.73, F73 1.73, Ge46 2.41"}, "loewdin_charges_e": {"Ge46": -0.06, "Ge72": 1.5, "mean of all atoms": 0.03}, "gap_eV": {"r²SCAN+rVV10": 1.48, "HSE06-D3(BJ)": 1.82}, "band_edges_from_the_vacuum_eV": {"r²SCAN+rVV10": {"highest_filled": -5.54, "lowest_empty": -4.06}, "HSE06-D3(BJ)": {"highest_filled": -5.73, "lowest_empty": -3.91}}, "dipole_e_Å": -0.58}, {"state": "the arriving gas", "is": "an atom of H", "bonded_neighbours_Å": {"H76": "none"}, "loewdin_charges_e": {"H76": 0.0, "mean of all atoms": 0.0}, "moments_muB": {"molecule": 1.0, "H76": 1.0}}, {"state": "the path's start", "is": "no minimum, but the outer end of the line along which the etchant was led", "energy_eV": -0.07, "lengths_Å": {"Ge72–H76": 3.45, "Ge72–Ge46": 2.41}}, {"state": "the path's end", "is": "a minimum", "energy_eV": -1.05, "lengths_Å": {"Ge72–H76": 1.51, "Ge72–Ge46": 3.37}, "stiff_vibrations_per_cm": [2236], "bonded_neighbours_Å": {"Ge46": "Ge39 2.43, Ge40 2.43, Ge37 2.43", "Ge72": "H76 1.51, F75 1.71, F74 1.71, F73 1.71", "H76": "Ge72 1.51"}, "loewdin_charges_e": {"Ge46": 0.0, "Ge72": 1.64, "H76": -0.04, "mean of all atoms": 0.03}, "moments_muB": {"cell": 1.0, "Ge46": 0.47}, "gap_eV": {"r²SCAN+rVV10": 0.55, "HSE06-D3(BJ)": 0.88}, "dipole_e_Å": -0.21}, {"state": "the surface after the step", "is": "a minimum", "bonded_neighbours_Å": {"Ge46": "Ge39 2.44, Ge40 2.44, Ge37 2.44"}, "loewdin_charges_e": {"Ge46": 0.02, "mean of all atoms": 0.03}, "moments_muB": {"cell": 1.0, "Ge46": 0.55}, "gap_eV": {"r²SCAN+rVV10": 0.59, "HSE06-D3(BJ)": 0.93}, "band_edges_from_the_vacuum_eV": {"r²SCAN+rVV10": {"highest_filled": -4.7, "lowest_empty": -4.11}, "HSE06-D3(BJ)": {"highest_filled": -4.86, "lowest_empty": -3.93}}, "dipole_e_Å": -0.01}, {"state": "the leaving gas", "is": "a molecule of GeHF₃", "lengths_Å": {"Ge72–H76": 1.5}, "stiff_vibrations_per_cm": [2252], "bonded_neighbours_Å": {"Ge72": "H76 1.50, F75 1.70, F74 1.70, F73 1.70", "H76": "Ge72 1.50"}, "loewdin_charges_e": {"Ge72": 1.72, "H76": -0.04, "mean of all atoms": 0.05}, "homo_lumo_gap_eV": {"r²SCAN+rVV10": 8.68, "HSE06-D3(BJ)": 9.79}}]}, "structures": {"about": "Positions in Å of the reacting groups and the atoms that hold them, with the vacuum along +z. The minima and saddles are r²SCAN+rVV10's. The slab is periodic in its plane, so two bonded atoms may be printed a cell apart.", "the path's start": "Ge37 1.97 8.10 14.03; Ge39 4.01 4.57 14.03; Ge40 6.04 8.10 14.03; Ge46 4.01 6.92 14.68; Ge72 4.01 6.91 17.10; F73 5.35 6.08 17.81; F74 4.05 8.47 17.82; F75 2.63 6.15 17.81; H76 3.71 3.75 18.46", "the path's end": "Ge37 2.00 8.09 14.05; Ge39 4.01 4.61 14.05; Ge40 6.01 8.08 14.07; Ge46 4.00 6.92 14.79; Ge72 4.11 6.97 18.16; F73 5.53 6.22 17.58; F74 4.14 8.60 17.62; F75 4.39 7.10 19.84; H76 2.83 6.23 17.89"}, "run_times": ["relaxations with the learned potential PET-MAD and D3(BJ) (75 atoms): 30 s on 8 vCPUs (Intel Xeon).", "r²SCAN+rVV10 relaxation, with the learned potential PET-MAD choosing the steps, 9 runs (71 to 76 atoms): 54 to 2,295 s each on 16 vCPUs (AMD EPYC, Intel Xeon).", "r²SCAN+rVV10 single point, with a search for lower electronic states, 13 runs (71 to 76 atoms): 168 to 531 s each on 16 vCPUs (AMD EPYC, AMD EPYC 9755, Intel Xeon).", "search for the step's paths with the learned potential PET-MAD and D3(BJ) (76 atoms): 974 s on 16 vCPUs (Intel Xeon).", "starts for a second search with the learned potential PET-MAD and D3(BJ) (76 atoms): 60 s on 8 vCPUs (Intel Xeon).", "searches for saddles and their ends with a learned potential, and not DFT (76 atoms): 12 s on one shared H100.", "r²SCAN+rVV10 relaxation of a molecule in the DFT code, with the learned potential PET-MAD choosing the steps, 4 runs (1 to 5 atoms): 20 to 58 s each on 8 vCPUs (AMD EPYC, Intel Xeon).", "r²SCAN+rVV10 single point of a molecule in the DFT code, with a search for lower electronic states, 4 runs (1 to 5 atoms): 19 to 54 s each on 8 vCPUs (AMD EPYC, Intel Xeon).", "r²SCAN+rVV10 search for saddles and their ends in the DFT code, with the learned potential PET-MAD choosing the steps (76 atoms): 17,555 s on 16 vCPUs (Intel Xeon).", "search for the lowest product with the learned potential PET-MAD and D3(BJ) (76 atoms): 99 s on 16 vCPUs (Intel Xeon).", "first guesses at the step's saddles with the learned potential PET-MAD and D3(BJ) (76 atoms): 103 s on 16 vCPUs (AMD EPYC).", "relaxations with a learned potential, and not DFT (71 atoms): 3 s on one shared H100.", "checks of the proposed structures with the learned potential PET-MAD and D3(BJ) (76 atoms): 36 s on 8 vCPUs (AMD EPYC).", "rev-vdW-DF2 single point of a molecule in the DFT code, with a search for lower electronic states, 2 runs (1 to 5 atoms): 14 to 22 s each on 8 vCPUs (AMD EPYC).", "RPBE single point of a molecule in the DFT code, with a search for lower electronic states, 2 runs (1 to 5 atoms): 9 to 16 s each on 8 vCPUs (AMD EPYC).", "HSE06-D3(BJ) single point of a molecule in the DFT code, with a search for lower electronic states, 2 runs (1 to 5 atoms): 10 to 28 s each on 8 vCPUs (AMD EPYC).", "rev-vdW-DF2 single point, with a search for lower electronic states (75 atoms): 126 s on 16 vCPUs (Intel Xeon).", "RPBE single point, with a search for lower electronic states (75 atoms): 67 s on 16 vCPUs (AMD EPYC).", "HSE06-D3(BJ) single point, with a search for lower electronic states (75 atoms): 789 s on 16 vCPUs (AMD EPYC).", "rev-vdW-DF2 single points on 3 structures in the DFT code, with a search for lower electronic states (76 atoms): 613 s on 16 vCPUs (Intel Xeon).", "RPBE single points on 3 structures in the DFT code, with a search for lower electronic states (76 atoms): 721 s on 16 vCPUs (Intel Xeon).", "HSE06-D3(BJ) single points on 3 structures in the DFT code, with a search for lower electronic states (76 atoms): 68 s on one H100.", "r²SCAN+rVV10 force constants by finite differences in the DFT code, 6 runs (71 to 76 atoms): 727 to 2,629 s each on 16 vCPUs (AMD EPYC, Intel Xeon).", "r²SCAN+rVV10 force constants by finite differences in the DFT code, 2 runs (1 to 5 atoms): 32 to 317 s each on 8 vCPUs (AMD EPYC, Intel Xeon).", "search for open lines to the bond with the learned potential PET-MAD and D3(BJ) (76 atoms): 147 s on 16 vCPUs (Intel Xeon).", "r²SCAN+rVV10 search for a direct attack in the DFT code, with the learned potential PET-MAD choosing the steps, 5 runs (76 atoms): 1,257 to 7,842 s each on 16 vCPUs (AMD EPYC, Intel Xeon).", "rev-vdW-DF2 single points on 2 structures in the DFT code, with a search for lower electronic states (76 atoms): 449 s on 16 vCPUs (Intel Xeon).", "RPBE single points on 2 structures in the DFT code, with a search for lower electronic states (76 atoms): 230 s on 16 vCPUs (AMD EPYC).", "HSE06-D3(BJ) single points on 2 structures in the DFT code, with a search for lower electronic states (76 atoms): 49 s on one H100.", "single points of a molecule or a capped cluster in HSE06-D3(BJ), ωB97M-V, r²SCAN+rVV10, in a triple-zeta basis, in the DFT code, 5 runs (1 to 18 atoms): 4 to 67 s each on 8 vCPUs (AMD EPYC, AMD EPYC 9755, Intel Xeon).", "CCSD(T) of a molecule or a capped cluster in a triple-zeta basis, with MP2 in a quadruple-zeta one, in the DFT code, 2 runs (17 to 18 atoms): 75 to 319 s each on 32 vCPUs (AMD EPYC).", "CCSD(T) of a molecule or a capped cluster in a triple-zeta basis, with MP2 in a quadruple-zeta one, in the DFT code, 2 runs (1 to 5 atoms): 3 to 14 s each on 8 vCPUs (AMD EPYC).", "CCSD(T) of a molecule or a capped cluster in a triple-zeta basis, with MP2 in a quadruple-zeta one, in the DFT code (13 atoms): 173 s on 16 vCPUs (Intel Xeon 6975P-C)."]}